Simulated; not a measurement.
{"formula": "Hf6NbAl5", "space_group": "Cmmm", "property": "plasma frequency and Fermi velocity", "method": {"name": "r²SCAN", "program": "The DFT code and BoltzTraP2 26.3.1", "known_error": "In our tests on 28 metals, its plasma frequencies missed the measured ones by 13% in the median and were mostly too high, most of all in the magnets Fe and FeSn, at 1.7 and 2.6 times the measured."}, "notes": ["BoltzTraP2 interpolated the bands from 1060 irreducible k-points. The sums over the Fermi surface are at 300 K, without spin–orbit coupling. The plasma frequency is Drude's, unscreened. All electrons are taken to have one mean free path λ, which isn't calculated. Correlations that make electrons heavier are left out."], "structure": {"cell": {"a": 4.294, "b": 13.297, "c": 7.93}, "sites": [["Hf", "4k", 0, 0, 0.2499], ["Hf", "8n", 0, 0.3324, 0.2469], ["Nb", "2b", 0.5, 0, 0], ["Al", "2c", 0.5, 0, 0.5], ["Al", "4i", 0, 0.1611, 0], ["Al", "4j", 0, 0.1692, 0.5]], "relaxed_in": "r²SCAN", "starting_structure": "a calculated one from the Alexandria database"}, "values": {"plasma_frequency_eV": 2.64, "rms_fermi_velocity_1e5_m_per_s": 3.0, "resistivity_times_mean_free_path_1e-16_ohm_m2": 22.4, "lowest_plasma_frequency_eV": 2.39, "highest_plasma_frequency_eV": 2.85, "resistivity_times_mean_free_path_along_best_axis_1e-16_ohm_m2": 19.6, "resistivity_times_mean_free_path_along_worst_axis_1e-16_ohm_m2": 27.1}, "ground_state": {"method": "r²SCAN", "program": "dft", "energy_above_hull_meV_per_atom": 107, "magnetic_order": "none"}, "notes_on_the_results": {"notes": ["The plasma frequency is 2.85 eV along a, 2.66 along b and 2.39 along c, with a root mean square of 2.64. On their own k-mesh, these sums have 0.56 states per eV and atom at the Fermi level.", "The resistivity times λ is 19.6 × 10⁻¹⁶ Ω m² along a, 21.7 along b and 27.1 along c, with a harmonic mean of 22.4."]}, "run_times": {"this_property": ["r²SCAN single point with band energies, 7 runs (12 atoms, 216 k-points): from 13 s (bands at 168 k-points) to 58 s (bands at 1,060 k-points) on 16 vCPUs, summing to 3.1 min.", "BoltzTraP2, band interpolation and Boltzmann transport, 4 runs (12 atoms, 7 bands): from 3 s (68 irreducible k-points) to 6 s (1,060 irreducible k-points) on 4 vCPUs (AMD EPYC), summing to 15 s.", "Together these used 50 vCPU-minutes."]}}